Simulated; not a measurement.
{"material": "WTeSe on WSi₂N₄", "family": "stacked monolayers of unlike semiconductors", "design": {"first": "WSi2N4", "second": "WTeSe"}, "what": "The band offsets of one monolayer on another. The barrier for an electron is the second sheet's conduction edge less the first's, and for a hole the first's valence edge less the second's. Where a sheet's two faces are of different elements, the one named last faces the other sheet. A polar sheet's free structure may be given either way up. No sheet's stability was tested. Structures are Cartesian, in Å.", "method": "Each free sheet is relaxed in r²SCAN+rVV10 within its structure type, after a rough relaxation in PBEsol. Its band edges against the vacuum are HSE06's, with r²SCAN's shift by spin–orbit coupling. A slightly strained common cell, relaxed in r²SCAN+rVV10, adds the dipole that joining makes. It stands for a twisted or incommensurate stack, on which the spacing and binding depend. The sheets' mixing of states and screening of each other are left out, as are excitons, and an alloy is one ordered cell. All is in VASP, without spin polarisation.", "check_against_measurements": {"summary": "No barrier for electrons was scored against a measurement in this family. Five between dichalcogenides of Mo, W or Pt were missed by 0.07 eV on average (Baranowski 2017, Li 2021, Catanzaro 2023, Zhao 2024, Zhang 2025). The one that was found for another sheet, from MoS₂ into BN, is converted from two measurements for holes that disagree (Xing 2020, Huberich 2026), and the calculation is 1.3 eV under their mean. The barrier for holes failed its check, mostly through doubtful measurements that it missed by up to 2.8 eV, as from WSe₂ into SnS₂ (Zribi 2019). It was 0.4 to 0.5 eV too small into BN from three dichalcogenides (Ulstrup 2019, Sushko 2020, Magorrian 2022), and 0.4 too large from MoSe₂ into PbI₂ (Xiao 2020). From WS₂ into GaS it is 0.97 eV, against 0.58 for stoichiometric GaS and 0.92 for a sulphur-poor film (Lu 2021). The least change below is a guess from those misses. No binding energy was checked.", "properties": {"barrier for electrons": {"bar": "unchecked", "least_change_taken_as_resolved": "0.6 eV"}}, "failed": {"barrier for holes": "an error in a change of 1.12 eV, against a bar of 0.35 and 1.07 for predicting no change, mostly through three doubtful measurements among nine"}}, "caution": "Some of these results are doubtful; see the notes after them.", "first": {"name": "WSi2N4", "formula": "WSi2N4", "structure_type": "seven planes, like MoSi₂N₄", "edges_against_the_facing_vacuum_eV": {"r2SCAN": {"valence": -5.199, "conduction": -2.913}, "HSE06": {"valence": -5.583, "conduction": -2.824}, "HSE06_with_spin_orbit_shift": {"valence": -5.598, "conduction": -2.868}}, "edges_in_this_cell's_zone": ["Γ", "K"], "gap_eV": 2.73, "least_direct_gap_eV": 2.76, "vacuum_rise_from_far_to_facing_side_eV": 0.0, "before_relaxing": {"symbols": ["N", "Si", "N", "W", "N", "Si", "N"], "cell": [[2.9484, 0.0, 0.0], [-1.4742, 2.553389, 0.0], [0.0, 0.0, 21.318539]], "positions": [[1.4742, 0.85113, 7.0], [0.0, 1.70226, 7.643982], [0.0, 1.70226, 9.463982], [0.0, 0.0, 10.659269], [0.0, 1.70226, 11.854557], [0.0, 1.70226, 13.674557], [1.4742, 0.85113, 14.318539]]}, "relaxed": {"symbols": ["N", "Si", "N", "W", "N", "Si", "N"], "cell": [[2.895136, 0.0, 0.0], [-1.447568, 2.507261, 0.0], [0.0, 0.0, 20.969224]], "positions": [[1.447568, 0.835754, 7.0], [0.0, 1.671507, 7.492922], [0.0, 1.671507, 9.227917], [0.0, -0.0, 10.484612], [0.0, 1.671507, 11.741307], [0.0, 1.671507, 13.476302], [1.447568, 0.835754, 13.969224]]}}, "second": {"name": "WTeSe", "formula": "WTeSe", "structure_type": "trigonal prisms, like MoS₂", "edges_against_the_facing_vacuum_eV": {"r2SCAN": {"valence": -5.487, "conduction": -4.011}, "HSE06": {"valence": -5.675, "conduction": -3.876}, "HSE06_with_spin_orbit_shift": {"valence": -5.42, "conduction": -3.926}}, "edges_in_this_cell's_zone": ["K", "K"], "gap_eV": 1.493, "least_direct_gap_eV": 1.493, "vacuum_rise_from_far_to_facing_side_eV": 0.772, "before_relaxing": {"symbols": ["Se", "W", "Te"], "cell": [[3.3667, 0.0, 0.0], [-1.68335, 2.915648, 0.0], [0.0, 0.0, 17.626594]], "positions": [[-0.0, 1.943765, 7.0], [0.0, 0.0, 8.681272], [-0.0, 1.943765, 10.626594]]}, "relaxed": {"symbols": ["Se", "W", "Te"], "cell": [[3.420132, 0.0, 0.0], [-1.710066, 2.961921, 0.0], [0.0, 0.0, 17.471381]], "positions": [[-0.0, 1.974614, 7.0], [-0.0, 0.0, 8.614194], [-0.0, 1.974614, 10.471381]]}}, "alignment": "type I, with both carriers lowest in WTeSe", "barriers_from_first_into_second_eV": {"electron": -0.965, "hole": -0.272}, "stack": {"principal_strains": [[0.0116, 0.0116], [-0.0112, -0.0112]], "spacing_A": 3.408, "rigid_binding_meV_per_A2": 19.51, "rise_of_second_sheet_by_the_dipole_eV": 0.094, "before_relaxing": {"symbols": ["N", "Si", "N", "W", "N", "Si", "N", "N", "Si", "N", "W", "N", "Si", "N", "N", "Si", "N", "W", "N", "Si", "N", "N", "Si", "N", "W", "N", "Si", "N", "Se", "W", "Te", "Se", "W", "Te", "Se", "W", "Te"], "cell": [[5.857438, 0.0, 0.0], [-2.928719, 5.07269, 0.0], [0.0, 0.0, 27.572605]], "positions": [[1.464359, 0.845449, 7.0], [-0.0, 1.690896, 7.492922], [-0.0, 1.690896, 9.227917], [0.0, 0.0, 10.484612], [-0.0, 1.690896, 11.741307], [-0.0, 1.690896, 13.476302], [1.464359, 0.845449, 13.969224], [-0.0, 3.381793, 7.0], [-1.46436, 4.227241, 7.492922], [-1.46436, 4.227241, 9.227917], [-1.46436, 2.536345, 10.484612], [-1.46436, 4.227241, 11.741307], [-1.46436, 4.227241, 13.476302], [-0.0, 3.381793, 13.969224], [4.393078, 0.845449, 7.0], [2.928719, 1.690896, 7.492922], [2.928719, 1.690896, 9.227917], [2.928719, 0.0, 10.484612], [2.928719, 1.690896, 11.741307], [2.928719, 1.690896, 13.476302], [4.393078, 0.845449, 13.969224], [2.928719, 3.381793, 7.0], [1.464359, 4.227241, 7.492922], [1.464359, 4.227241, 9.227917], [1.464359, 2.536345, 10.484612], [1.464359, 4.227241, 11.741307], [1.464359, 4.227241, 13.476302], [2.928719, 3.381793, 13.969224], [2.262479, 0.17, 17.101224], [3.238719, 1.860897, 18.715418], [2.262479, 0.17, 20.572605], [-0.66624, 1.860897, 17.101224], [0.31, 3.551793, 18.715418], [-0.66624, 1.860897, 20.572605], [2.262479, 3.551793, 17.101224], [0.31, 0.17, 18.715418], [2.262479, 3.551793, 20.572605]]}, "relaxed": {"symbols": ["N", "Si", "N", "W", "N", "Si", "N", "N", "Si", "N", "W", "N", "Si", "N", "N", "Si", "N", "W", "N", "Si", "N", "N", "Si", "N", "W", "N", "Si", "N", "Se", "W", "Te", "Se", "W", "Te", "Se", "W", "Te"], "cell": [[5.857438, 0.0, 0.0], [-2.928719, 5.07269, 0.0], [0.0, 0.0, 27.844488]], "positions": [[1.464425, 0.845458, 7.000079], [6.7e-05, 1.690888, 7.48274], [-2.3e-05, 1.690885, 9.221058], [5.7e-05, 0.000162, 10.47057], [-0.001106, 1.691531, 11.718336], [-0.001585, 1.691402, 13.45761], [1.46272, 0.847006, 13.93244], [7.2e-05, 3.381804, 7.000275], [-1.464349, 4.227265, 7.482743], [-1.464385, 4.227328, 9.220879], [4.393095, 2.536435, 10.470235], [-1.463079, 4.227753, 11.71684], [-1.463203, 4.228123, 13.455696], [0.000649, 3.382752, 13.936735], [4.393152, 0.845473, 7.000202], [2.928762, 1.69093, 7.482765], [2.928717, 1.690956, 9.220811], [2.928923, -4.4e-05, 10.469853], [2.928776, 1.690161, 11.716407], [2.928651, 1.690203, 13.454841], [4.391638, 0.843736, 13.93428], [2.92877, 3.381804, 7.0], [1.464453, 4.227265, 7.482742], [1.464543, 4.227202, 9.220928], [1.464207, 2.536238, 10.470442], [1.464257, 4.226957, 11.717317], [1.465142, 4.226274, 13.45647], [2.931526, 3.38102, 13.92897], [2.264692, 0.166008, 17.340292], [3.23849, 1.860577, 18.968338], [2.262358, 0.170759, 20.844419], [-0.66377, 1.863588, 17.339388], [0.309316, 3.55158, 18.972408], [-0.666657, 1.860248, 20.844279], [2.25698, 3.55313, 17.34262], [0.309869, 0.170256, 18.968865], [2.263343, 3.551711, 20.844488]]}}, "notes_on_the_results": {"warnings": ["One barrier is too near zero for this method to settle the type of alignment."]}, "run_times": ["r²SCAN+rVV10 relaxation of a free sheet in VASP, on 11×11 k-points (7 atoms): 219 s on 16 vCPUs (AMD EPYC).", "r²SCAN and HSE06 bands of a free sheet in VASP, on 18×18 k-points, 2 runs (3 to 7 atoms): 241 to 476 s each on 16 vCPUs (Intel Xeon).", "r²SCAN bands of a free sheet with spin–orbit coupling in VASP, on 36×36 k-points, 2 runs (3 to 7 atoms): 333 to 925 s each on 16 vCPUs (AMD EPYC).", "r²SCAN+rVV10 relaxation of a free sheet in VASP, on 9×9 k-points (3 atoms): 325 s on 16 vCPUs (Intel Xeon).", "r²SCAN+rVV10 search for the stack's spacing in VASP, on 4×4 k-points (37 atoms): 325 s on 16 vCPUs (AMD EPYC).", "r²SCAN+rVV10 relaxation of the stack in VASP, on 4×4 k-points (37 atoms): 513 s on 16 vCPUs (AMD EPYC).", "r²SCAN+rVV10 energy and dipole of the stack in VASP, on 4×4 k-points (37 atoms): 457 s on 16 vCPUs (Intel Xeon).", "r²SCAN+rVV10 energy and dipole of the stack's lower sheet in VASP, on 4×4 k-points (28 atoms): 177 s on 16 vCPUs (AMD EPYC).", "r²SCAN+rVV10 energy and dipole of the stack's upper sheet in VASP, on 4×4 k-points (9 atoms): 100 s on 16 vCPUs (AMD EPYC)."]}